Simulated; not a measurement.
{"formula": "Na2PbF4", "space_group": "Fd-3m", "property": "band gap", "method": {"name": "HSE06, without phonons or spin–orbit coupling, but for the values that name the coupling", "program": "dft", "known_error": "In our tests on ten halides of Tl or Pb, HSE06 without spin–orbit coupling missed the measured gap by 0.3 eV on average, either way."}, "notes": ["HSE06's band edges were sought on its k-mesh, at points where the ground state's bands lie at or near their edges, and where its own levels pointed to a narrower gap. So a place that symmetry doesn't fix is usually taken from those bands, and is only rough.", "The change that spin–orbit coupling makes to the gap is from HSE06 made self-consistent with it.", "In our tests on five halides of Tl or Pb, HSE06's gap with the coupling was 0.4 to 1.0 eV narrower than the measured one.", "Coordinates of k are in the reciprocal axes of the conventional cell."], "values": {"band_gap_eV": 5.47, "gap_type": "indirect, but nearly direct", "valence_top_at": "near k = (0.87, 0.06, 0.06)", "conduction_bottom_at": "near k = (0.67, 0.67, 0)", "least_direct_gap_eV": 5.48, "least_direct_gap_at": "near k = (0.67, 0.67, 0)", "band_gap_with_spin_orbit_eV": 5.06, "gap_type_with_spin_orbit": "indirect", "least_direct_gap_with_spin_orbit_eV": 5.1}, "structure": {"origin_choice": 2, "cell": {"a": 9.67}, "sites": [["Na", "16c", 0, 0, 0], ["Pb", "8b", 0.375, 0.375, 0.375], ["F", "32e", 0.2374, 0.2374, 0.2374]], "relaxed_in": "r²SCAN", "starting_structure": "a calculated one from the Alexandria database"}, "ground_state": {"method": "r²SCAN", "program": "dft", "energy_above_hull_meV_per_atom": 78, "band_gap_eV": 4.61, "band_gap_with_spin_orbit_eV": 4.2, "magnetic_order": "none"}, "notes_on_the_results": {"notes": ["At their nearest, the two edges' k-points lie 0.26 Å⁻¹ apart.", "The remaining notes are on the crystal's structure and ground state.", "The crystal's relaxation began in space group I4_1/amd with 14 atoms in the primitive cell, and ended within 0.03 Å of the higher symmetry of space group Fd-3m."]}, "run_times": {"this_property": ["HSE06 single point with band energies, 2 runs (14 atoms): 20 s (3×3×3 k-mesh, bands at 6 k-points) and 22 s (16 k-points, bands at 3 k-points) on 16 vCPUs (Intel Xeon).", "HSE06+SOC single point with band energies (14 atoms, 16 k-points, bands at 3 k-points): 2.0 min on 16 vCPUs (Intel Xeon).", "Together these used 43 vCPU-minutes."]}}